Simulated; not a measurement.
{"formula": "RbAmSe2", "space_group": "R-3m", "property": "relaxed structure and formation energy", "method": {"name": "r²SCAN+rVV10", "program": "dft", "known_error": "On compounds of Pa to Cm in our tests, with or without rVV10, it missed over 50 measured formation enthalpies by 0.07 to 0.08 eV per atom and 147 volumes by 2.2% on average."}, "notes": ["DFT took every step of the relaxation. No distortion of lower symmetry was looked for, except any that an order of spins or orbitals brings, so the crystal may be unstable against one.", "The values with spin–orbit coupling rest on a further run, with no atom moved and the spins started along c. All the others leave it out. With Pa to Cm we haven't tested the coupling's effect on the formation energy against measurement, and it can differ much between functionals and between programs.", "The hull is built from a list of measured and predicted phases of these elements, in the same method. Most of those were relaxed by a learned potential and then loosely by DFT, which in a few left the potential's cell as it was.", "In our tests the cohesive energies of Th to Cm missed by up to 1 eV per atom.", "The density takes Am's mass number as 243.", "The states at the Fermi level are averaged over about 0.1 eV.", "Our list of phases has no other structure of this formula, so none was compared.", "Nearly all the compounds of Am from which the hull is built are copies of like elements' compounds, so a missing competing phase is likelier than usual.", "A partly filled 5f shell has several states in r²SCAN, and a calculation can end in one that is up to 0.1 eV per atom above the lowest, with another gap and another ranking of the magnetic orders. In our tests against measurement, r²SCAN bound trivalent americium too weakly, by about 0.8 eV for each Am atom, and tetravalent by 0.4. So it can make americium divalent where it really isn't.", "The moments on americium are the spins alone, without the orbital moment. In trivalent americium, the usual kind, the orbital moment cancels the spin, so americium may really have no moment.", "Americium has no stable isotope, so this crystal is radioactive.", "r²SCAN puts the filled 5f levels of americium too high and the empty ones too low, which can close a gap, and then makes its magnetic order unreliable.", "r²SCAN+rVV10 can give a metal moments that are too large, or that the real one lacks, and can choose the wrong order."], "caution": "Some of these results are doubtful; see the notes after them.", "structure": {"cell": {"a": 4.334, "c": 23.358}, "sites": [["Rb", "3a", 0, 0, 0], ["Am", "3b", 0, 0, 0.5], ["Se", "6c", 0, 0, 0.2324]], "relaxed_in": "r²SCAN+rVV10", "before_relaxation": {"source": "a calculated one, made by putting other elements into a structure from the Materials Project or the Crystallography Open Database, with its cell estimated from like compounds, by learned potentials and a fit to DFT's volumes", "space_group": "R-3m", "cell": {"a": 4.295, "c": 23.785}, "sites": [["Rb", "3a", 0, 0, 0], ["Am", "3b", 0, 0, 0.5], ["Se", "6c", 0, 0, 0.2329]]}}, "values": {"formation_energy_eV_per_atom": -1.763, "energy_above_hull_meV_per_atom": 0, "cohesive_energy_eV_per_atom": 3.98, "band_gap_eV": 0.0, "states_at_fermi_level_per_eV_per_atom": 0.64, "unenhanced_sommerfeld_coefficient_mJ_per_K2_per_mol_of_atoms": 1.51, "density_g_per_cm3": 6.38, "volume_Å3_per_atom": 31.66, "magnetic_order": "ferromagnetic", "kind_of_order_is_decided_in_this_method": false, "net_moment_μB_per_formula_unit": 6.0, "formation_energy_with_spin_orbit_eV_per_atom": -1.794, "band_gap_with_spin_orbit_eV": 0.0, "states_at_fermi_level_with_spin_orbit_per_eV_per_atom": 0.67, "dimensions_of_bonding": 3, "is_polar": false, "nearest_neighbours_Å": {"Am–Se": 2.94, "Rb–Se": 3.44}, "neighbours": {"Rb": "6 Se at 3.44 Å [RbSe₆ octahedron, angles 78 to 102°]", "Am": "6 Se at 2.94 Å [AmSe₆ octahedron, angles 85 to 95°]", "Se": "3 Am at 2.94 Å and 3 Rb at 3.44 Å"}, "lowest_mixture_of_other_formulas": [{"formula": "RbAm2Se3", "space_group": "P6_3/mmc", "share_of_atoms": 0.75, "formation_energy_eV_per_atom": -1.916, "structure_is_by_analogy": true}, {"formula": "Rb2Se2", "space_group": "Pbam", "share_of_atoms": 0.25, "formation_energy_eV_per_atom": -1.117, "structure_is_by_analogy": true}], "energy_above_that_mixture_meV_per_atom": -47}, "notes_on_the_results": {"notes": ["Through its 6 Se, Am shares edges with 6 Am. That count leaves out Rb.", "The formation energy is relative to bcc Rb, double hcp Am (antiferromagnetic in r²SCAN+rVV10, unlike the real metal) and trigonal Se.", "The relaxed crystal is itself among the listed phases, one built by analogy with a form of RbSmSe₂.", "The magnetic order is undecided, since the lowest states are too close to rank with confidence."]}, "run_times": {"relaxation_and_ground_state": ["r²SCAN+rVV10 single point, 7 runs (spin-polarised): from 19 s (4 atoms, 200 k-points, light settings) to 35 s (8 atoms, 196 k-points, light settings) on 4 vCPUs (Intel Xeon), summing to 3.3 min.", "r²SCAN+rVV10 single point, 7 runs (spin-polarised): from 8 s (8 atoms, 196 k-points, light settings) to 3.1 min (16 atoms, 400 k-points, light settings) on 16 vCPUs, summing to 5.8 min.", "r²SCAN+rVV10 relaxation, 3 runs (4 atoms, spin-polarised): from 27 s (392 k-points, 5 steps) to 76 s (2,048 k-points, 4 steps) on 16 vCPUs, summing to 2.6 min.", "r²SCAN+rVV10 single point with band energies, 2 runs (4 atoms, 2,048 k-points, spin-polarised): 16 s (bands at 9 k-points) and 22 s (bands at 180 k-points) on 16 vCPUs (AMD EPYC).", "r²SCAN+rVV10 single point with density of states (4 atoms, 1,323 k-points, spin-polarised): 18 s on 16 vCPUs (AMD EPYC).", "r²SCAN+rVV10+SOC single point with density of states (4 atoms, 1,323 k-points): 68 s on 16 vCPUs (AMD EPYC).", "Together these used 3.0 vCPU-hours."]}}